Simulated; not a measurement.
{"formula": "Sr2AgAu3Sb4", "space_group": "P-4m2", "property": "plasma frequency and Fermi velocity", "method": {"name": "r²SCAN+rVV10", "program": "The DFT code and BoltzTraP2 26.3.1", "known_error": "In our tests on 28 metals, its plasma frequencies missed the measured ones by 13% in the median and were mostly too high, most of all in the magnets Fe and FeSn, at 1.7 and 2.6 times the measured."}, "notes": ["BoltzTraP2 interpolated the bands from 216 irreducible k-points. The sums over the Fermi surface are at 300 K, without spin–orbit coupling. The plasma frequency is Drude's, unscreened. All electrons are taken to have one mean free path λ, which isn't calculated. Correlations that make electrons heavier are left out."], "structure": {"cell": {"a": 4.683, "c": 11.611}, "sites": [["Sr", "2g", 0, 0.5, 0.2397], ["Ag", "1a", 0, 0, 0], ["Au", "1b", 0.5, 0.5, 0], ["Au", "2g", 0, 0.5, 0.6394], ["Sb", "1c", 0.5, 0.5, 0.5], ["Sb", "1d", 0, 0, 0.5], ["Sb", "2g", 0, 0.5, 0.8667]], "relaxed_in": "r²SCAN+rVV10", "starting_structure": "a calculated one from the Alexandria database"}, "values": {"plasma_frequency_eV": 4.14, "rms_fermi_velocity_1e5_m_per_s": 7.58, "resistivity_times_mean_free_path_1e-16_ohm_m2": 23.8, "lowest_plasma_frequency_eV": 2.35, "highest_plasma_frequency_eV": 4.78, "resistivity_times_mean_free_path_along_best_axis_1e-16_ohm_m2": 18.2, "resistivity_times_mean_free_path_along_worst_axis_1e-16_ohm_m2": 63.4}, "ground_state": {"method": "r²SCAN+rVV10", "program": "dft", "energy_above_hull_meV_per_atom": 64, "magnetic_order": "none"}, "notes_on_the_results": {"notes": ["The plasma frequency is 4.78 eV in the ab plane and 2.35 along c, with a root mean square of 4.14. On their own k-mesh, these sums have 0.29 states per eV and atom at the Fermi level.", "The resistivity times λ is 18.2 × 10⁻¹⁶ Ω m² in the ab plane and 63.4 along c, with a harmonic mean of 23.8."]}, "run_times": {"this_property": ["r²SCAN+rVV10 single point with band energies, 5 runs (10 atoms, 196 k-points): from 10 s (bands at 40 k-points) to 49 s (bands at 320 k-points) on 16 vCPUs (AMD EPYC), summing to 2.4 min.", "BoltzTraP2, band interpolation and Boltzmann transport, 3 runs (10 atoms, 6 bands): from 6 s (40 irreducible k-points) to 8 s (216 irreducible k-points) on 4 vCPUs (Intel Xeon), summing to 22 s.", "Together these used 39 vCPU-minutes."]}}